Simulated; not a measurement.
{"title": "A matched pair for the selective deposition of La₂O₃: LaCp₃, with SiMe₃(NMe₂) as the inhibitor, on W(110) and on HfO₂", "precursor": "LaCp₃ [tris(cyclopentadienyl)lanthanum]", "inhibitor": "SiMe₃(NMe₂) [(dimethylamino)trimethylsilane]", "co-reactant": "H₂O [water]", "series": ["Selective deposition: each precursor, after SiMe₃(NMe₂) [(dimethylamino)trimethylsilane], on two surfaces. The first is bare W(110), and the second is amorphous HfO₂ with 6.7 OH per nm²"], "method": "Plane-wave PAW DFT, on periodic slabs. Learned potentials quenched any glass and proposed the poses and paths, and r²SCAN+rVV10 refined the lowest, so it gives the structures, bond lengths and charges. The other functionals' energies are single points on those structures, with hybrids only where the slab has a gap. A lower pose or path may exist, and only a few sorts of first reaction were searched. On a layer those were up to three sorts at what is left of the surface, and one attack on the inhibitor.", "known_errors": "Such calculations failed our test of whether they predict a measured selectivity. A kinetic rule, which we fixed beforehand, turned their energies into a call of growth on one surface, on the other, or with no selectivity. It was right for 22 of 50 published cases (44%), where always saying “no selectivity” is right for 25. Of the 25 selective cases it got 6 and had 3 backwards, and it called 9 of the other 25 selective. Where all the functionals agreed it was right for 19 of 38. On 24 further cases it got 11, as does that same guess. This tests the slabs, the energies and that rule together, and says nothing of any one energy's accuracy. The simpler comparisons of rates that are given here weren't tested themselves, and neither they nor the methods' agreement should be read as a forecast of whether or where a film grows. Each surface is one small, ideal patch, which is taken to stay as it is. A rate is that of the most reactive site that was found, however scarce, so a face with few such sites can seem as reactive as one with many. Steps, grain boundaries, dirt, later reactions, the precursor's decomposition in the gas and the growth of nuclei are left out, so a ratio of first steps' rates isn't a film's selectivity. This method's transition states missed our check against measurements: r²SCAN+rVV10 put 18 of 19, mostly of small molecules on silicon and metals, lower against the gas than experiments do, and was off by 0.38 eV on average (76% of their mean size, or 3.7 decades in a rate at 250 °C), and rev-vdW-DF2 by 0.30 eV (59%). A second check judged r²SCAN+rVV10's mean errors by pass marks that we fixed beforehand. Its measurements are mostly of small molecules, and its desorptions mostly of weakly bound ones, near 200 K. The 55 free-energy barriers to desorption from metals were 22% off, mostly too high, which passes, but is no better than guessing one value for all (rev-vdW-DF2 was 30% off, mostly too low, and misses). Without Au and Ag r²SCAN+rVV10's error is 32%, which would miss. The 31 on bare oxides and graphite were 18% off, which passes (rev-vdW-DF2 was 29% off, and misses). The 20 prefactors of desorption were 1.5 decades off, mostly too high, which only just passes, but is no better than guessing one value for all. The 16 free-energy barriers to a first reaction on metals were 26% off, mostly too low, which misses (rev-vdW-DF2 was 26% off, mostly too low, and misses). The 14 free-energy barriers to a layer's decomposition on metals were 51% off, mostly too high, which misses, and is no better than guessing one value for all (rev-vdW-DF2 was 50% off, and misses). The worst was four times too high, in a perfect layer that left its fragments no free site, and 3 more layers gave no value. The 10 chances that a precursor reacts at a collision were 4.2 decades off, too high in 8, which misses, and is no better than guessing one value for all (rev-vdW-DF2 was 4.0 decades off, too high in 8, and misses). About half of those references are our estimates from the dose that saturates a face, whereas the calculation is for its best site. The 12 chances that H₂ or CH₄ reacts at a collision with a metal were 1.6 decades off, too high in 12, which passes (rev-vdW-DF2 was 1.0 decades off, too high in 10, and passes). The 43 full layers' densities were 27% off, which misses. On metals the outcome was right for 42 of 43 molecules that react on heating, and 18 of 27 that leave whole, which misses. Another 5 of its slowest cases hadn't ended. No rate was checked for a precursor of Mo, Ru or Hf, on a native oxide, or for any precursor on a layer.", "definitions": "Energies are electronic ones, in eV, with no zero-point term. A binding energy, a top and a reaction energy count from the surface and the molecule apart, and are negative where they lie lower. A reaction's top is its highest saddle, or what stands in for one, and its products may lie higher still. Its barrier is that top above the whole molecule's bound state, as it's given. No barrier was searched between that state and the gas or a path's start, so the desorption barrier is taken as the binding's size. A reaction's values are those of the site where its path was followed, and its product may lie lower at another. A table of the fastest reaction's rates takes each method's own fastest at each temperature. But on a layer each reaction's way in from the gas was followed too, and gives the top where it's the harder step. A layer's loss counts from the intact layer, with any co-reactant apart. It's that of one of the better-held molecules, so a weaker one may go sooner, and the last ones later. A method that has no value for it is given r²SCAN+rVV10's in the fates. Those and the uptakes are a freshly dosed layer's, before any co-reactant. A star marks what is bound to the surface, and ·H a molecule or ligand that has taken up a hydrogen.", "rates": {"about": "Rates are by transition-state theory, from each named method's energies on r²SCAN+rVV10's structures, with a value for each temperature. The spread is the range of the methods' logarithms. rev-vdW-DF2 and optB88-vdW are close kin, so their agreement shows little. Gases are ideal, with their translation, rigid rotation, symmetry number and spin. Calculated vibrations are r²SCAN+rVV10's harmonic ones, of the whole molecule and of the surface's light atoms that it engages. A small imaginary one counts as real, and any under 50 cm⁻¹ is raised to that. Estimated vibrations come from a rule of ours, which turns a gas's rigid motions into soft vibrations and is fitted to calculated ones, so their prefactors are only typical ones. On 919 calculated states, most of them outside that fit, it misses the free energy's thermal part by 12% on average (about 13-fold in a rate at 280 °C), and by far more with bulky ligands, so it's shifted to match a like calculated state where there is one. For a bulky precursor that is bonded or reacting on an insulator's layer, that shift instead comes from fits of ours to how tightly its structure is held, made on about 4,000 calculated states. With each face left out in turn, they miss those states' thermal part by 5% on average (about threefold in a rate at 250 °C). They're less sure in the most crowded states, and at a top that is no saddle. On a conductor's layer the same fits are used, and are less sure, since they were made on insulators. They're corrected there by half of their mean miss on the clean face, for that precursor or else for others. Every site is taken to cover 0.2 nm², to match the calculated one, to ignore its neighbours and to trap each molecule that strikes it while it's empty. Desorption follows from that by detailed balance. “At once” marks a constant over kT/h, about 10¹³ s⁻¹, where this theory fails and no spread is given. A reaction's rate is how fast an unreacted site is converted for good, if that were its only reaction. A product can fall back until its by-product leaves, or until a further step uses it up, which is assumed to take a second. Only the time that a site spends unreacted is counted, so a rate can exceed that step's. A layer's group that leaves as a molecule counts as lost only once it's in the gas. An H atom that splits off an arriving molecule on a metal is assumed not to return. The rate includes the wait for a molecule, so it can't exceed the collisions, and methods that all reach that limit may still differ on the barrier. Tunnelling, other conformers and a weakly bound molecule's free gliding are left out, so the spread isn't the whole error. These are single steps on an ideal face, and not rates of growth.", "celsius": [150, 250, 350], "pressures_Pa": {"precursor": 10, "inhibitor": 100, "co-reactant": 100}}, "surfaces": {"W(110)": {"is": "bare W(110)", "work_function_eV": {"r²SCAN+rVV10": 4.99}}, "HfO₂": {"is": "amorphous HfO₂ with 6.7 OH per nm²", "note": "This is one patch of 1.2 nm² of one glass, whose sites differ from each other and from other patches'.", "slab's_band_edges_from_the_vacuum_eV": {"r²SCAN+rVV10": {"highest_filled": -5.69, "lowest_empty": -1.4}, "HSE06-D3(BJ)": {"highest_filled": -6.39, "lowest_empty": -1.07}}}}, "precursor_on_the_clean_surfaces": {"W(110)": {"doubts": ["Some of these results are doubtful; see the notes after them."], "whole_molecule": {"held_by": "3 bonds between its La and the face's W and 10 bonds between its C and the face's W", "shortest_distances_Å": {"its La to the face's W": 3.01, "its C to the face's W": 2.13}, "its_most_stretched_bond": "La–C, by 88%", "bader_charge_of_the_bound_molecule_e": -1.01, "binding_energy_eV": {"r²SCAN+rVV10": -3.66, "rev-vdW-DF2": -3.13, "optB88-vdW": -2.92, "spread": "0.74 eV (20%)"}, "vibrations": "calculated", "desorption": {"log10_prefactor_per_second_at_250_C": 19.5, "log10_rate_constant_per_second": {"r²SCAN+rVV10": [-24.9, -16.4, -10.6], "rev-vdW-DF2": [-18.5, -11.2, -6.3], "optB88-vdW": [-16.0, -9.2, -4.6], "spread": [8.9, 7.2, 6.0]}}}, "fastest_reaction_by_r²SCAN+rVV10_at_250_C": {"equation": "LaCp₃ → C₁₅H₁₄La* + H*, by C–H scission", "doubts": ["Some of these results are doubtful; see the notes after them."], "sort": "scission of one of its C–H bonds", "lengths_at_its_top_Å": {"C–H, parting": 1.45}, "bader_charge_of_the_gas's_atoms_at_its_end_e": -1.9, "vibrations": "calculated", "log10_prefactor_per_second_at_250_C": 13.0, "notes_on_the_results": {"doubts": ["On its path the molecule comes near its periodic image, so the values include that contact.", "Its reaction energy is that of a lower form of the product, to which no way was calculated."]}}, "other_reactions": [{"equation": "LaCp₃ → La(C₅H₅)₂* + C₅H₅*", "doubts": ["Some of these results are doubtful; see the notes after them."], "notes_on_the_results": {"doubts": ["No path was found.", "On its path the molecule comes near its periodic image, so the values include that contact."]}}], "notes_on_the_results": {"doubts": ["The bound molecule comes within 2.4 Å of its periodic image, so its energy includes that contact.", "The bound molecule has a bond far longer than in the gas (La–C, by 88%), so it's only loosely called whole. Its binding, and the barriers that count from it, are those of a molecule that has already opened or partly come apart."]}}, "HfO₂": {"cell": "1.19 nm², 105 atoms before the gas, 1×1 k-points and 540 eV", "whole_molecule": {"held_by": "1 bond between its La and the face's O", "shortest_distances_Å": {"its La to the face's O": 2.62}, "its_most_stretched_bond": "La–C, by 4%", "bader_charge_of_the_bound_molecule_e": -0.03, "binding_energy_eV": {"r²SCAN+rVV10": -1.62, "rev-vdW-DF2": -1.31, "optB88-vdW": -1.67, "HSE06-D3(BJ)": -1.85, "ωB97M-V": -1.75, "spread": "0.54 eV (33%)"}, "vibrations": "calculated", "desorption": {"log10_prefactor_per_second_at_250_C": 18.6, "log10_rate_constant_per_second": {"r²SCAN+rVV10": [0.6, 4.0, 6.4], "rev-vdW-DF2": [4.3, 7.0, 8.9], "optB88-vdW": [0.0, 3.6, 6.0], "HSE06-D3(BJ)": [-2.1, 1.9, 4.6], "ωB97M-V": [-0.9, 2.8, 5.4], "spread": [6.4, 5.1, 4.3]}}}, "fastest_reaction_by_r²SCAN+rVV10_at_250_C": {"equation": "O–H* + LaCp₃ → O–La(C₅H₅)₂* + CpH", "sort": "exchange of its C₅H₅ with the face's O–H", "lengths_at_its_top_Å": {"O–H, parting": 1.28, "H–C, forming": 1.39, "La–O, forming": 2.71}, "reaction_energy_with_the_by_product_in_the_gas_eV": {"r²SCAN+rVV10": -1.22, "rev-vdW-DF2": -1.11, "optB88-vdW": -1.42, "HSE06-D3(BJ)": -1.51, "ωB97M-V": -1.38, "spread": "0.40 eV (33%)"}, "desorption_barrier_of_the_by_product_eV": {"r²SCAN+rVV10": 0.53, "rev-vdW-DF2": 0.43, "optB88-vdW": 0.57, "HSE06-D3(BJ)": 0.53, "ωB97M-V": 0.56, "spread": "0.14 eV (26%)"}, "vibrations": "calculated", "log10_prefactor_per_second_at_250_C": 12.6}, "other_reactions": [{"equation": "LaCp₃ → La(C₅H₅)₂* + C₅H₅*", "doubts": ["Some of these results are doubtful; see the notes after them."], "r²SCAN+rVV10": {"reaction_energy_eV": -1.4}, "notes_on_the_results": {"doubts": ["At 250 °C its product mostly falls back.", "Its reaction energy is that of a lower form of the product, to which no way was calculated."]}}]}}, "inhibitor_on_the_clean_surfaces": {"W(110)": {"whole_molecule": {"held_by": "1 bond between its N and the face's W", "shortest_distances_Å": {"its N to the face's W": 2.41}, "its_most_stretched_bond": "Si–N, by 6%", "bader_charge_of_the_bound_molecule_e": -0.08, "binding_energy_eV": {"r²SCAN+rVV10": -1.38, "rev-vdW-DF2": -1.11, "optB88-vdW": -1.14, "spread": "0.27 eV (20%)"}, "vibrations": "calculated", "desorption": {"log10_prefactor_per_second_at_250_C": 19.1, "log10_rate_constant_per_second": {"r²SCAN+rVV10": [3.1, 6.2, 8.3], "rev-vdW-DF2": [6.4, 8.8, 10.5], "optB88-vdW": [6.1, 8.6, 10.2], "spread": [3.3, 2.6, 2.2]}}}, "fastest_reaction_by_r²SCAN+rVV10_at_250_C": {"equation": "SiMe₃(NMe₂) → C₅H₁₄NSi* + H*, by C–H scission", "doubts": ["Some of these results are doubtful; see the notes after them."], "sort": "scission of one of its C–H bonds", "lengths_at_its_top_Å": {"C–H, parting": 1.39}, "bader_charge_of_the_gas's_atoms_at_its_end_e": -1.13, "vibrations": "calculated", "log10_prefactor_per_second_at_250_C": 12.1, "notes_on_the_results": {"doubts": ["Its reaction energy is that of a lower form of the product, to which no way was calculated."]}}, "other_reactions": [{"equation": "SiMe₃(NMe₂) → SiMe₃* + NMe₂*", "doubts": ["Some of these results are doubtful; see the notes after them."], "notes_on_the_results": {"doubts": ["No path was found.", "On its path the molecule comes near its periodic image, so the values include that contact."]}}]}, "HfO₂": {"cell": "1.19 nm², 105 atoms before the gas, 1×1 k-points and 540 eV", "whole_molecule": {"held_by": "1 bond between its N and the face's Hf", "shortest_distances_Å": {"its N to the face's Hf": 2.73}, "its_most_stretched_bond": "Si–N, by 4%", "bader_charge_of_the_bound_molecule_e": 0.02, "binding_energy_eV": {"r²SCAN+rVV10": -1.17, "rev-vdW-DF2": -0.89, "optB88-vdW": -1.18, "HSE06-D3(BJ)": -1.27, "ωB97M-V": -1.31, "spread": "0.42 eV (36%)"}, "vibrations": "calculated", "desorption": {"log10_prefactor_per_second_at_250_C": 19.3, "log10_rate_constant_per_second": {"r²SCAN+rVV10": [6.9, 9.3, 10.9], "rev-vdW-DF2": [10.4, 12.1, "at once"], "optB88-vdW": [6.9, 9.3, 10.9], "HSE06-D3(BJ)": [5.8, 8.4, 10.1], "ωB97M-V": [5.3, 8.0, 9.8], "spread": [5.1, 4.1, null]}}}, "fastest_reaction_by_r²SCAN+rVV10_at_250_C": {"equation": "O–H* + SiMe₃(NMe₂) → O–SiMe₃* + HNMe₂", "sort": "exchange of its NMe₂ with the face's O–H", "lengths_at_its_top_Å": {"O–H, parting": 1.67, "H–N, forming": 1.04, "Si–O, forming": 1.85}, "reaction_energy_with_the_by_product_in_the_gas_eV": {"r²SCAN+rVV10": -0.96, "rev-vdW-DF2": -0.85, "optB88-vdW": -0.94, "HSE06-D3(BJ)": -1.02, "ωB97M-V": -0.95, "spread": "0.17 eV (18%)"}, "desorption_barrier_of_the_by_product_eV": {"r²SCAN+rVV10": 0.95, "rev-vdW-DF2": 0.84, "optB88-vdW": 1.01, "HSE06-D3(BJ)": 0.97, "ωB97M-V": 0.93, "spread": "0.17 eV (18%)"}, "vibrations": "calculated", "log10_prefactor_per_second_at_250_C": 11.8}, "other_reactions": [{"equation": "SiMe₃(NMe₂) → SiMe₃* + NMe₂*, with further changes of bonds", "doubts": ["Some of these results are doubtful; see the notes after them."], "r²SCAN+rVV10": {"reaction_energy_eV": -1.41}, "notes_on_the_results": {"doubts": ["Bonds other than its own changed too, and the energies include that.", "Its reaction energy is that of a lower form of the product, to which no way was calculated."]}}]}}, "inhibitor_layers": {"W(110)": {"form": "a layer of SiC₅H₁₄N from SiMe₃(NMe₂), held by C–W and N–W bonds (SiMe₃(NMe₂) → SiC₅H₁₄N* + ½ H₂)", "molecules_in_the_cell": 3, "molecules_per_nm2": 2.0, "height_Å": 5.4, "bonds_to_the_face": {"Si–W": {"for_each_molecule": 0.3, "mean_Å": 3.18}, "C–W": {"for_each_molecule": 2.3, "mean_Å": 2.36}, "N–W": {"for_each_molecule": 1.0, "mean_Å": 2.4}}, "share_of_the_face_hidden_from_above": 0.84, "widest_opening_from_above_Å": 1.4, "widest_opening_with_one_missing_Å": 7.0, "energy_of_adding_the_first_eV": {"r²SCAN+rVV10": -1.63, "rev-vdW-DF2": -1.39, "optB88-vdW": -1.34, "spread": "0.29 eV (18%)"}, "loss_by_heat": {"equation": "C₅H₁₄NSi* → CH₂* + C₄H₁₂NSi*", "doubts": ["Only the scission of one of each molecule's Si–C bonds was searched. Its other bonds may part far sooner.", "Some of these results are doubtful; see the notes after them."], "vibrations": "calculated and estimated", "log10_rate_of_crossing_its_top_per_molecule_per_second": {"r²SCAN+rVV10": [10.7, 11.0, 11.3], "rev-vdW-DF2": [10.5, 10.9, 11.1], "optB88-vdW": [9.7, 10.2, 10.6], "spread": [1.0, 0.8, 0.7]}, "notes_on_the_results": {"doubts": ["By r²SCAN+rVV10 at 250 °C its product mostly falls back, so its rate of crossing is an upper limit on its decomposing by this path.", "In C₅H₁₄NSi* → CH₂* + C₄H₁₂NSi* nothing was followed to the gas. Its products lie where the path ended, which may be far above their lowest places. So the molecule may decompose nearly as fast as it crosses that top."]}}, "loss_by_H₂O": {"equation": "C₅H₁₄NSi* + H₂O → SiMe₃(NMe₂) + OH*", "doubts": ["Some of these results are doubtful; see the notes after them."], "reaction_energy_with_the_by_product_in_the_gas_eV": {"r²SCAN+rVV10": 0.43, "rev-vdW-DF2": 0.32, "optB88-vdW": 0.3, "spread": "0.13 eV (30%)"}, "the_same_with_the_product_settled_to_a_lower_form_which_the_rates_do_not_use_eV": {"r²SCAN+rVV10": 0.1, "rev-vdW-DF2": 0.02, "optB88-vdW": 0.02, "spread": "0.08 eV (80%)"}, "vibrations": "calculated", "log10_rate_per_molecule_per_second": {"r²SCAN+rVV10": [-1.4, -0.8, -0.4], "rev-vdW-DF2": [-1.6, -1.0, -0.5], "optB88-vdW": [-0.6, -0.1, 0.2], "spread": [1.0, 0.9, 0.7]}, "notes_on_the_results": {"doubts": ["The layer is crowded, in that its weakest molecule gains 0.3 eV less than a lone one in r²SCAN+rVV10. Any one molecule's loss can relieve that, so a fast loss may only thin the layer."]}}}, "HfO₂": {"height_Å": 3.5, "bonds_to_the_face": {"Si–O": {"for_each_molecule": 1.0, "mean_Å": 1.66}}, "share_of_the_face_hidden_from_above": 0.76, "widest_opening_from_above_Å": 3.5, "widest_opening_with_one_missing_Å": 5.1, "face's_protons_left_in_the_cell": {"O–H": 5}, "energy_of_adding_the_first_eV": {"r²SCAN+rVV10": -1.02, "rev-vdW-DF2": -0.89, "optB88-vdW": -1.01, "HSE06-D3(BJ)": -1.08, "ωB97M-V": -1.03, "spread": "0.19 eV (19%)"}, "loss_by_heat": {"equation": "C₃H₉OSi* + H* → C₃H₁₀OSi", "note": "In r²SCAN+rVV10 its top is crossed far faster than this, and the rate is set by the escape of what leaves.", "reaction_energy_with_the_by_product_adsorbed_eV": {"r²SCAN+rVV10": 0.79, "rev-vdW-DF2": 0.72, "optB88-vdW": 0.72, "HSE06-D3(BJ)": 0.78, "ωB97M-V": 0.82, "spread": "0.10 eV (13%)"}, "reaction_energy_with_the_by_product_in_the_gas_eV": {"r²SCAN+rVV10": 2.28, "rev-vdW-DF2": 2.02, "optB88-vdW": 2.25, "HSE06-D3(BJ)": 2.31, "ωB97M-V": 2.36, "spread": "0.34 eV (15%)"}, "vibrations": "calculated", "log10_rate_per_molecule_per_second": {"r²SCAN+rVV10": [-7.8, -2.8, 0.5], "rev-vdW-DF2": [-4.7, -0.3, 2.6], "optB88-vdW": [-7.4, 0.8], "HSE06-D3(BJ)": [-8.2, -3.1, 0.3], "ωB97M-V": [-8.7, -3.6, -0.1]}}, "loss_by_H₂O": {"equation": "C₃H₉OSi* + H₂O → C₃H₁₀OSi + OH*", "reaction_energy_with_the_by_product_in_the_gas_eV": {"r²SCAN+rVV10": 0.47, "rev-vdW-DF2": 0.45, "optB88-vdW": 0.6, "HSE06-D3(BJ)": 0.62, "ωB97M-V": 0.55, "spread": "0.17 eV (36%)"}, "vibrations": "calculated", "log10_rate_per_molecule_per_second": {"r²SCAN+rVV10": [0.6, 1.0, 1.1], "rev-vdW-DF2": [0.1, 0.3, 0.5], "optB88-vdW": [0.1, 0.5, 0.7], "HSE06-D3(BJ)": [-0.7, -0.3, 0.0], "ωB97M-V": [-0.4, 0.3, 0.5], "spread": [1.3, 1.3, 1.1]}}}}, "precursor_on_a_full_layer": {"HfO₂": {"note": "These take the layer as given, though r²SCAN+rVV10 doesn't show it to stay at 350 °C.", "cell": "1.19 nm², with 141 atoms in the slab and its layer, 1×1 k-points and a cutoff of 540 eV", "not_searched": ["The clean face's reaction LaCp₃ → La(C₅H₅)₂* + C₅H₅* wasn't searched here."], "whole_molecule": {"held_by": "no bond or hydrogen bond, going by distances", "shortest_distances_Å": {"its La to an inhibitor's H": 2.82}, "height_of_its_La_above_the_undisturbed_layer's_highest_heavy_atom_Å": 0.4, "bader_charge_of_the_bound_molecule_e": 0.01, "binding_energy_eV": {"r²SCAN+rVV10": -1.13, "rev-vdW-DF2": -0.94, "optB88-vdW": -1.37, "HSE06-D3(BJ)": -1.24, "ωB97M-V": -1.3, "spread": "0.43 eV (38%)"}, "vibrations": "estimated", "desorption": {"log10_prefactor_per_second_at_250_C": 17.6, "log10_rate_constant_per_second": {"r²SCAN+rVV10": [5.4, 7.7, 9.3], "rev-vdW-DF2": [7.7, 9.6, 10.9], "optB88-vdW": [2.6, 5.5, 7.4], "HSE06-D3(BJ)": [4.2, 6.7, 8.5], "ωB97M-V": [3.4, 6.1, 7.9], "spread": [5.1, 4.1, 3.5]}}}, "fastest_reaction_by_r²SCAN+rVV10_at_250_C": {"equation": "O–H* + LaCp₃ → O–La(C₅H₅)₂* + CpH", "sort": "exchange of its C₅H₅ with the face's O–H", "lengths_at_its_top_Å": {"O–H, parting": 1.39, "H–C, forming": 1.31, "La–O, forming": 2.97}, "reaction_energy_with_the_by_product_in_the_gas_eV": {"r²SCAN+rVV10": -0.17, "rev-vdW-DF2": 0.01, "optB88-vdW": -0.41, "HSE06-D3(BJ)": -0.3, "ωB97M-V": -0.41, "spread": "0.42 eV (247%)"}, "desorption_barrier_of_the_by_product_eV": "The products lie under 0.1 eV higher apart than where the path ended, which may be a strained state.", "vibrations": "estimated", "log10_prefactor_per_second_at_250_C": 9.9}, "other_reactions": [{"equation": "O–[C₃H₉Si]* + LaCp₃ → O–La(C₅H₅)₂* + [C₃H₉Si]C₅H₅, where the inhibitor's group is in square brackets", "r²SCAN+rVV10": {"reaction_energy_with_the_by_product_in_the_gas_eV": 0.53}}]}}, "precursor_on_a_layer_with_one_molecule_missing": {"W(110)": {"note": "These take the layer as given, though r²SCAN+rVV10 doesn't show it to stay at 150 or 250 or 350 °C.", "cell": "1.48 nm², with 126 atoms in the slab and its layer, 2×2 k-points and a cutoff of 510 eV", "not_searched": ["No further reaction was searched, since in the learned potential the precursor reacts freely with the face itself."], "whole_molecule": {"held_by": "bonding of its C to the face's W", "shortest_distances_Å": {"its C to the face's W": 2.13}, "height_of_its_La_above_the_undisturbed_layer's_highest_heavy_atom_Å": -0.3, "bader_charge_of_the_bound_molecule_e": -1.16, "binding_energy_eV": {"r²SCAN+rVV10": -2.57, "rev-vdW-DF2": -2.26, "optB88-vdW": -2.23, "spread": "0.34 eV (13%)"}, "vibrations": "estimated", "desorption": {"log10_prefactor_per_second_at_250_C": 20.0, "log10_rate_constant_per_second": {"r²SCAN+rVV10": [-10.2, -4.4, -0.5], "rev-vdW-DF2": [-6.5, -1.4, 2.0], "optB88-vdW": [-6.2, -1.1, 2.2], "spread": [4.0, 3.3, 2.7]}}}, "fastest_reaction_by_r²SCAN+rVV10_at_250_C": {"equation": "LaCp₃ → C₁₅H₁₄La* + H*, by C–H scission, where the product has changes beyond this equation (1 C₅H₅ parted from the La)", "doubts": ["Some of these results are doubtful; see the notes after them."], "sort": "scission of one of its C–H bonds", "lengths_at_its_top_Å": {"C–H, parting": 1.13}, "vibrations": "estimated", "log10_prefactor_per_second_at_250_C": 12.2, "notes_on_the_results": {"doubts": ["Its saddle wasn't followed down to the reactants and the products."]}}}, "HfO₂": {"note": "These take the layer as given, though r²SCAN+rVV10 doesn't show it to stay at 350 °C.", "cell": "1.19 nm², with 129 atoms in the slab and its layer, 1×1 k-points and a cutoff of 540 eV", "not_searched": ["The clean face's reaction LaCp₃ → La(C₅H₅)₂* + C₅H₅* wasn't searched here."], "whole_molecule": {"held_by": "no bond or hydrogen bond, going by distances", "shortest_distances_Å": {"its La to an inhibitor's H": 2.64}, "height_of_its_La_above_the_undisturbed_layer's_highest_heavy_atom_Å": -0.3, "bader_charge_of_the_bound_molecule_e": 0.0, "binding_energy_eV": {"r²SCAN+rVV10": -1.28, "rev-vdW-DF2": -1.09, "optB88-vdW": -1.52, "HSE06-D3(BJ)": -1.51, "ωB97M-V": -1.47, "spread": "0.43 eV (34%)"}, "vibrations": "estimated", "desorption": {"log10_prefactor_per_second_at_250_C": 19.0, "log10_rate_constant_per_second": {"r²SCAN+rVV10": [5.0, 7.7, 9.5], "rev-vdW-DF2": [7.3, 9.6, 11.1], "optB88-vdW": [2.2, 5.4, 7.6], "HSE06-D3(BJ)": [2.3, 5.5, 7.7], "ωB97M-V": [2.7, 5.9, 7.9], "spread": [5.1, 4.2, 3.5]}}}, "fastest_reaction_by_r²SCAN+rVV10_at_250_C": {"equation": "O–H* + LaCp₃ → O–La(C₅H₅)₂* + CpH", "sort": "exchange of its C₅H₅ with the face's O–H", "lengths_at_its_top_Å": {"O–H, parting": 1.27, "H–C, forming": 1.37, "La–O, forming": 2.44}, "reaction_energy_with_the_by_product_in_the_gas_eV": {"r²SCAN+rVV10": -1.31, "rev-vdW-DF2": -1.15, "optB88-vdW": -1.55, "HSE06-D3(BJ)": -1.63, "ωB97M-V": -1.51, "spread": "0.48 eV (37%)"}, "desorption_barrier_of_the_by_product_eV": "The products lie under 0.1 eV higher apart than where the path ended, which may be a strained state.", "vibrations": "calculated and estimated", "log10_prefactor_per_second_at_250_C": 12.7}, "other_reactions": [{"equation": "O–[C₃H₉Si]* + LaCp₃ → O–La(C₅H₅)₂* + [C₃H₉Si]C₅H₅, where the inhibitor's group is in square brackets", "r²SCAN+rVV10": {"reaction_energy_with_the_by_product_in_the_gas_eV": 0.19}}]}}, "comparison": {"about": "These are calculated steps on ideal slabs, and no forecast of whether or where a film grows, even where the methods agree. A rule that we built on such steps called 22 of 50 published cases of selective deposition rightly (44%), where always saying “no selectivity” gets 25. What follows comes from the same states as the rates above. The precursor's uptake is how often an empty site gains it for at least a second. Where the bound molecule stays that long, every collision is assumed to count, less any that a calculated saddle before that state turns back. Otherwise it's the collisions times the chance of its likeliest reaction that leaves its central atom there. It has a range where a product can fall back or carry that atom off, or where the whole molecule, if it ignored its neighbours, would fill most sites but leaves within a second, as the further step that uses that state up takes a second or no time. Where r²SCAN+rVV10 has a by-product leave within that second, its calculated exit is the further step, and gives no range. By our own criterion the inhibitor stays where a lone molecule takes the layer's form within 100 s at 100 Pa, and then can't return to the gas within a second. A form that loses an H to a metal, or an acidic one to a bare metallic nitride's N or a metal's adsorbed O (whose hop to the metal is assumed), stays instead unless it's over 0.2 eV uphill in free energy, with that H adsorbed or gone as H₂ at 0.1 Pa, and always where we lack the H's energy. The layer is then taken to be complete, unless heat removes one of its molecules, or takes one over the top of a scission on a metal (other than a β hydrogen's), within a second, which may only thin it, and the precursor then has no rate. Nor has it where a form that wouldn't last crosses such a top, or loses one of two fragments other than H, sooner than it returns to the gas. Otherwise, where no form stays the surface is taken to be clean, though a few molecules may still break there, and where only another form does, whose layer wasn't calculated, the precursor has no rate. A layer is full by our own cut-off on what a further molecule gains, and a missing molecule's site is as it was before the inhibitor came. Further bonds, cross-links and reactions of a molecule's leftover ligands are left out, and only a few sorts of loss were searched. A form that has given off a by-product is assumed not to return, though on a hydroxylated oxide it might, by taking a neighbouring OH's proton.", "the_inhibitor's_fate": {"W(110)": {"note": "These leave out a possible way of decomposing, which wasn't searched.", "r²SCAN+rVV10": ["thins or decomposes", "thins or decomposes", "thins or decomposes"], "rev-vdW-DF2": ["thins or decomposes", "thins or decomposes", "thins or decomposes"], "optB88-vdW": ["thins or decomposes", "thins or decomposes", "thins or decomposes"]}, "HfO₂": {"r²SCAN+rVV10": ["stays", "stays", "thins or decomposes"], "rev-vdW-DF2": ["stays", "stays", "thins or decomposes"], "optB88-vdW": ["stays", "stays", "thins or decomposes"], "HSE06-D3(BJ)": ["stays", "stays", "thins or decomposes"], "ωB97M-V": ["stays", "stays", "stays"]}}, "log10_of_the_precursor's_uptake_on_W(110)_over_that_on_HfO₂": {"without the inhibitor": {"r²SCAN+rVV10": [0.0, 0.0, 0.0], "rev-vdW-DF2": [0.0, 0.0, 0.0], "optB88-vdW": [0.0, 0.0, 0.0], "spread": [0.0, 0.0, 0.0]}}, "at_250_C": {"the inhibitor": "By r²SCAN+rVV10, on W(110) the inhibitor thins or decomposes, and on HfO₂ it stays. On W(110) heat breaks up a better-held molecule of the layer in very roughly 10^-11 s (C₅H₁₄NSi* → CH₂* + C₄H₁₂NSi*, -0.3 eV), though its fragments may rejoin. What that leaves can differ from the calculated gap. On W(110) H₂O removes a better-held molecule of the layer in about 10^1 s (C₅H₁₄NSi* + H₂O → SiMe₃(NMe₂) + OH*, +0.4 eV), which may only thin it, as it's crowded. What that leaves can differ from the calculated gap. On HfO₂ heat removes a better-held molecule of the layer in about 10^3 s (C₃H₉OSi* + H* → C₃H₁₀OSi, +2.3 eV). What that leaves can differ from the calculated gap. On HfO₂ H₂O removes a better-held molecule of the layer in about 10^-1 s (C₃H₉OSi* + H₂O → C₃H₁₀OSi + OH*, +0.5 eV). What that leaves can differ from the calculated gap. On HfO₂ one more molecule would still lower the free energy, by about 0.8 eV, so a real layer is probably denser, and may block better.", "without the inhibitor": "By r²SCAN+rVV10, on W(110) the precursor binds by 3.7 eV and stays, and is assumed to be taken up at every collision, which is an upper limit, as any barrier on its way in is left out. On W(110) its bound state already has a bond far longer than in the gas, and so is partly reacted. On HfO₂ the precursor is taken up by reacting (O–H* + LaCp₃ → O–La(C₅H₅)₂* + CpH), at about 10^4 s⁻¹. Its calculated uptake is within tenfold on the two by all 3 methods. It's over 1 s⁻¹ on both by all 3 methods."}}}